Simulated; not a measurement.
{"material": "amorphous Al₇₁Hf₂₉ oxynitride with 6% N", "family": "amorphous high-κ oxides", "design": {"base": "Al", "second": "Hf", "second_percent": 29, "third": null, "third_percent": 0, "fourth": null, "fourth_percent": 0, "nitrogen": 6}, "nominal_atomic_percent": {"Al": 27.34, "Hf": 11.17, "N": 3.69, "O": 57.81}, "method": "The learned potential PET-MAD-S 1.6 cooled 6 melts of about 100 atoms (starting temperature 3800 to 4400 K) at 84 to 96 K/ps, with its pressure corrected to DFT's, to 45% of their starting temperature, and then to 300 K in a few ps. r²SCAN+rVV10 then relaxed each glass's atoms and volume at 0 K. Springs kept the hot anions from pairing. So fast a quench leaves more disorder than a real glass has, and the composition may really crystallise or unmix. VASP then calculated the cells in r²SCAN+rVV10 at one k-point, without spin. A cell counts as relaxed if no force is over 0.15 eV/Å. A learned potential proposes how the ions follow a strain or a field, and directions in which it slides are pinned. That can leave one cell's modulus a fifth too high. The moduli are Voigt's averages, an upper bound. Neighbours are counted within 1.32 times the cation's usual distance to its three nearest anions, and their means are over the cations. The mean bond length averages each kind of bond's median. The formation energy is from the elements' crystals and molecules, whose runs had their own cutoff and k-meshes, with no correction. The electrons' responses are plain r²SCAN's. The spectrum is of independent electrons on a finer mesh, with the empty bands raised by HSE06's shift. Tauc's line is fitted where α is 30,000 to 200,000 per cm, and no gap is given where it ends well below the cells' lowest transitions. The index is at 633 nm, from ε∞ in a finite field, with that spectrum's dispersion.", "check_against_measurements": {"summary": "Against measurements on dense films and bulk glasses of oxides and oxynitrides, this method's mean error, and its root-mean-square error in a change, were: density 1% low and 5% (45 cases); Young's modulus 18% low and 21% (29 cases); index 1% high and 3% (34 cases); dielectric constant κ 3% low and 37% (76 cases); Tauc gap 13% low and 23% (31 cases, and 1 with no value). Over amorphous materials of all sorts, they were 1% high and 2% for 50 bond lengths, and 1% high and 13% for 53 coordination numbers. No formation energy or thermal conductivity was compared.", "properties": {"density": {"bar": "met", "least_change_taken_as_resolved": "12%"}, "Young's modulus": {"bar": "missed, with an error in a change of 21% (23% among films), against a bar of 11% and 64% for predicting no change", "least_change_taken_as_resolved": "26%"}, "refractive index": {"bar": "missed, with an error in a change of 4.1% among films, against a bar of 3.5% and 19% for predicting no change", "least_change_taken_as_resolved": "7%"}, "dielectric constant κ": {"bar": "missed, with an error in a change of 37% (45% among films), against a bar of 15% and 90% for predicting no change", "least_change_taken_as_resolved": "57%"}, "Tauc gap": {"bar": "missed, with an error in a change of 23%, against a bar of 9% and 39% for predicting no change", "least_change_taken_as_resolved": "26%"}, "mean bond length": {"bar": "missed, with an error in a change of 2.7% among films, against a bar of 2% and 22% for predicting no change", "least_change_taken_as_resolved": "4%"}, "mean coordination number": {"bar": "missed, with an error in a change of 13% (15% among films), against a bar of 10% and 69% for predicting no change", "least_change_taken_as_resolved": "17%"}}}, "density_g_per_cm3": {"mean": 5.529, "standard_error": 0.052, "cells": 6}, "youngs_modulus_gpa": {"mean": 154.53, "standard_error": 6.566, "cells": 6}, "refractive_index": {"mean": 1.857, "standard_error": 0.005, "cells": 4}, "static_dielectric_constant": {"mean": 12.463, "standard_error": 0.436, "cells": 4}, "tauc_gap_ev": {"mean": 5.397, "standard_error": 0.046, "cells": 4}, "mean_coordination": {"mean": 5.143, "standard_error": 0.053, "cells": 6}, "mean_bond_length_angstrom": {"mean": 1.927, "standard_error": 0.005, "cells": 6}, "formation_energy_ev_per_atom": {"mean": -3.238, "standard_error": 0.012, "cells": 6}, "reuss_lower_bound_on_youngs_modulus_gpa": 140.954, "neighbours": {"Al": {"N": {"number": 0.305, "median_distance_angstrom": 1.877}, "O": {"number": 4.372, "median_distance_angstrom": 1.816}}, "Hf": {"N": {"number": 0.507, "median_distance_angstrom": 2.089}, "O": {"number": 5.776, "median_distance_angstrom": 2.124}}, "N": {"Al": {"number": 2.273, "median_distance_angstrom": 1.877}, "Hf": {"number": 1.545, "median_distance_angstrom": 2.089}}, "O": {"Al": {"number": 2.066, "median_distance_angstrom": 1.816}, "Hf": {"number": 1.115, "median_distance_angstrom": 2.124}}}, "spectrum": {"note": "Near and below the gap it includes the defect states that so fast a quench leaves.", "photon_energy_ev": [4.4, 4.9, 5.4, 5.9, 6.4, 6.9, 7.4, 7.9, 8.4], "epsilon_2": [0.0, 0.011, 0.061, 0.169, 0.659, 1.256, 1.902, 2.58, 3.048]}, "notes_on_the_results": {"remarks": ["HSE06's highest filled and lowest empty levels at Γ, which may be a defect's, lie 5.28, 4.39, 4.51, 4.78 eV apart in the cells. It puts the six levels on each side of the gap 1.07 eV further apart, on average, than r²SCAN does.", "Tauc's line is fitted to the cells' mean r²SCAN spectrum of independent electrons, raised by that much, where α is 30,000 to 200,000 cm⁻¹. α first reaches 10,000 cm⁻¹ at 5.65 eV and 100,000 cm⁻¹ at 6.45 eV.", "The cells' own indices are 1.864, 1.852, 1.844, 1.867, and those cells' mean density is 5.468 g/cm³."]}, "run_times": ["melt and quench on the learned potential PET-MAD-S 1.6 (with VASP's single points, to correct its pressure), 6 runs (96 to 104 atoms): 6,558 to 10,088 s each on 4 vCPUs (AMD EPYC).", "r²SCAN+rVV10 relaxation in VASP, 6 runs (96 to 104 atoms): 279 to 640 s each on 16 vCPUs (AMD EPYC, Intel Xeon).", "r²SCAN response to a field in VASP, 4 runs (96 to 101 atoms): 527 to 1,428 s each on 16 vCPUs (AMD EPYC, Intel Xeon).", "r²SCAN+rVV10 force constants in VASP, 4 runs (96 to 101 atoms): 457 to 992 s each on 16 vCPUs (AMD EPYC, Intel Xeon).", "r²SCAN+rVV10 elastic constants in VASP, 6 runs (96 to 104 atoms): 709 to 1,191 s each on 16 vCPUs (AMD EPYC).", "HSE06 levels in VASP, 4 runs (96 to 101 atoms): 115 to 229 s each on 16 vCPUs (AMD EPYC, Intel Xeon).", "r²SCAN optical spectrum in VASP, 4 runs (96 to 101 atoms): 406 to 603 s each on 16 vCPUs (AMD EPYC, Intel Xeon)."]}